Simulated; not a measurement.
{"formula": "Hf4C2BiP", "space_group": "P-6m2", "property": "orbital make-up of the electronic states", "method": {"name": "r²SCAN, with Löwdin's projections of the states", "program": "our DFT code", "known_error": "In our tests on 61 crystals, our DFT code and VASP agreed within 0.05 eV on a centre and 1 point on a share nine times in ten, but another choice of orbitals often changes a share by 10 to 60% of itself, and typically moves a centre by 0.1 eV, or by 0.3 for an early metal's d and 0.7 for a metal's p."}, "notes": ["Our DFT code projects the states on free atoms' orbitals, made orthogonal by Löwdin's method, and our own script averages over energy, so counts and shares are approximate.", "A shell's centre is the mean energy of the middle 80% of its filled states, over all its element's atoms, and its marks are the means around their 10% and 90% points. Its count includes its share of the bonds, so a formally empty shell has one too.", "Energies are from the Fermi level, and states are counted down to −17 eV. A shell may have gaps between its marks, so its centre is a mean and needn't be a level. Weight in a distant band can pull a mark far out, and the centre too.", "Densities of states are of both spins, and are converged to about 5%, except beside narrow peaks and in dips. Those at the Fermi level are averaged over about 0.1 eV, so beside a steep edge they take in its tail.", "The rest of the states lies in shells that aren't named, such as most elements' outer s, or in no orbital, as between the atoms. Most metals' empty p shells aren't projected on, so their neighbours' counts and shares take in part of that weight.", "These states are calculated without spin–orbit coupling, which would split Bi 6p and Hf 5d."], "values": {"filled_shells": {"Hf 5d": {"electrons_per_atom": 3.0, "centre_eV": null, "lower_mark_eV": null, "upper_mark_eV": -0.5}, "C 2p": {"electrons_per_atom": 3.4, "centre_eV": -3.65, "lower_mark_eV": -5.5, "upper_mark_eV": -2.6}, "Bi 6s": {"electrons_per_atom": 1.7, "centre_eV": -11.87, "lower_mark_eV": -13.6, "upper_mark_eV": -7.4}, "Bi 6p": {"electrons_per_atom": 3.4, "centre_eV": -3.82, "lower_mark_eV": -6.9, "upper_mark_eV": -1.3}, "P 3p": {"electrons_per_atom": 3.8, "centre_eV": -3.21, "lower_mark_eV": -5.5, "upper_mark_eV": -1.1}}, "states_at_the_fermi_level_per_eV_per_atom": 0.41, "mean_states_per_eV_per_atom_in_ranges_from_the_fermi_level": {"−1.5 to 0 eV": 0.36, "−0.3 to 0 eV": 0.42, "0 to 0.3 eV": 0.32, "0 to 1.5 eV": 0.38}, "shares_at_the_fermi_level_percent": {"Hf 5d": 67, "Bi 6p": 17, "C 2p": 6, "P 3p": 3, "Bi 6s": 2, "the rest": 5}, "states_at_the_fermi_level_per_eV_per_atom_of_its_element": {"Hf 5d": 0.55, "C 2p": 0.091, "Bi 6s": 0.059, "Bi 6p": 0.54, "P 3p": 0.11}}, "structure": {"cell": {"a": 3.414, "c": 13.181}, "sites": [["Hf", "2g", 0, 0, 0.3672], ["Hf", "2h", "1/3", "2/3", 0.1832], ["C", "2i", "2/3", "1/3", 0.2713], ["Bi", "1a", 0, 0, 0], ["P", "1d", "1/3", "2/3", 0.5]], "relaxed_in": "r²SCAN", "starting_structure": "a calculated one from the Open Quantum Materials Database"}, "ground_state": {"method": "r²SCAN", "program": "our DFT code", "energy_above_hull_meV_per_atom": 55, "magnetic_order": "none"}, "notes_on_the_results": {"notes": ["Part of Hf 5d lies far down, among the s bands, which pull its lower mark down to −9.4 eV, and can pull its centre too, which comes out at −3.41 eV, so neither is given as a value.", "Within 1.5 eV of the Fermi level the density of states, per eV and atom and averaged over about 0.1 eV, is highest (0.58) at the upper end of that range. Within 1.5 eV of the Fermi level it is lowest (0.20) at the lower end of that range."]}, "run_times": {"this_property": ["Our DFT code, r²SCAN single point with density of states (8 atoms, 432 k-points, 2,420-point k-mesh for the density of states): 78 s on 4 vCPUs (AMD EPYC)."]}}